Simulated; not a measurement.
{"formula": "Zr5Nb", "space_group": "P-62m", "property": "optical response and colour of a metal", "method": {"name": "r²SCAN", "program": "dft", "known_error": "In our tests on 21 metals, its reflectance near 633 nm missed the measured one by 4 percentage points in the median, but by 19 to 28 in copper, TiN and AuAl₂, and in an earlier test by 38 in VN."}, "notes": ["The spectrum is that of independent particles, without local fields or spin–orbit coupling. The free electrons' damping isn't calculated, but taken as 0.1 eV. The transitions between bands are smeared by 0.1 eV, and their lifetimes, which would smooth peaks and dips, are left out.", "A reflectance is a flat surface's at normal incidence, and the colour is that of its mirror reflection in daylight. They and ε are means over polarisations. The film is free-standing and has that mean ε, and the sunlight is AM1.5G. The sphere is far smaller than the wavelength, and a value for a range is a mean over photon energy.", "The lowest plasmon is taken as the first energy at which ε₁ rises through zero with an ε₂ under 2, or under 5 if that zero is sharp. The strongest peak of energy loss can lie far higher. Over 8 eV ε₁ often grazes zero, so the plasmon can be many eV wide, and another zero could have counted. Its energy hasn't been tested against measurement."], "structure": {"cell": {"a": 5.525, "c": 5.113}, "sites": [["Zr", "2c", "1/3", "2/3", 0], ["Zr", "3g", 0.3192, 0, 0.5], ["Nb", "1a", 0, 0, 0]], "relaxed_in": "r²SCAN", "starting_structure": "a calculated one from the Open Quantum Materials Database"}, "values": {"unscreened_plasma_energy_of_free_electrons_eV": 3.15, "least_unscreened_plasma_energy_over_polarisations_eV": 3.01, "polarisation_of_plasmon_and_onset": "along c", "lowest_plasmon_eV": 9.77, "interband_onset_eV": null, "reflectance_percent": {"450 nm": 61, "550 nm": 65, "633 nm": 65, "650 nm": 64}, "permittivity_at_633_nm": {"ε1": -6.9, "ε2": 32}, "interband_ε2": {"0.5 eV": 74, "0.75 eV": 51, "1 eV": 46, "1.25 eV": 50, "1.5 eV": 38, "2 eV": 30, "3 eV": 17, "5 eV": 9.2}, "plasmonic_quality_−ε1/ε2_at_633_nm": 0.22, "colour_CIELAB": {"L*": 84, "a*": -1, "b*": 2, "C*": 2}, "sunlight_absorbed_by_an_opaque_piece_percent": 35, "daylight_through_a_10_nm_film_percent": 15, "width_of_hyperbolic_range_eV": 0.0, "absorption_of_a_small_sphere_in_water_um2_per_um3": {"400 to 700 nm": 12, "700 to 1350 nm": 3.5}, "mean_interband_ε2_from_800_to_2500_nm": 49}, "ground_state": {"method": "r²SCAN", "program": "dft", "energy_above_hull_meV_per_atom": 106, "magnetic_order": "none"}, "notes_on_the_results": {"notes": ["The free electrons' plasma energy is 3.15 eV (3.0 across c and 3.4 along c). The plasmon is given for light polarised along c, where the crystal conducts best. That polarisation's ε₁ first rises through zero at 1.03 eV, but with an ε₂ of 52 that is too damped to count as a plasmon. The lowest zero that is sharp, or has little loss, is the plasmon at 9.77 eV.", "For light polarised along c, the ε₂ of the transitions between bands is already over 1 at 0.3 eV, the lowest energy that is looked at, so no onset is given. A clear window, in which it stays under 1 just above the plasmon, is looked for only where the plasmon lies under 5 eV.", "At 633 nm, by axis, ε is 0.02 + 30i across c and −21 + 35i along c. Depending on the polarisation, it reflects 60% across c and 74% along c, a contrast of 14 points.", "The absorption of a small sphere of it in water has no strong, clear peak between 0.5 and 5 eV, but rises to 57 μm² per μm³ by 5 eV. The sphere's plasmon needs ε₁ near −3.5 and a small ε₂.", "From 1.47 eV to 2.09 eV, ε₁ is negative for one polarisation and positive for another, and that is the widest of several such stretches. But to count as hyperbolic it has to be larger in size than ε₂ in both, and no such range is 0.05 eV wide. Within that stretch it comes nearest at 1.76 eV, where ε is 2.2 + 31i across c and −8.2 + 40i along c."]}, "run_times": {"this_property": ["r²SCAN single point with independent-particle optics (6 atoms, 576 k-points, 109 bands, k·p interpolation between the k-points): 57 s on 4 vCPUs (Intel Xeon)."]}}